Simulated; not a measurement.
{"formula": "Sr3Mg2P4", "space_group": "C2/m", "property": "relaxed structure and formation energy", "method": {"name": "r²SCAN", "program": "dft", "known_error": "On compounds other than oxides and halides in our tests, it missed measured formation enthalpies by 0.06 eV per atom and volumes by 1.6% on average. Its competing phases and elements may have used any of our builds. Put on one zero, their energies agreed within 0.13 meV per atom in nine of ten, but about one magnetic run in fifty ended in another state."}, "notes": ["A learned potential took the relaxation's first steps, and DFT finished it. No distortion of lower symmetry was looked for, except any that an order of spins or orbitals brings, so the crystal may be unstable against one.", "The hull is built from a list of measured and predicted phases of these elements, in the same method. Most of those were relaxed by a learned potential and then loosely by DFT, which in a few left the potential's cell as it was.", "A label such as Sr1 counts that element's sites, in the structure's order.", "The formation energy is relative to fcc Sr (ferromagnetic in r²SCAN, unlike the real metal; the moments lower that metal by about 8 meV per Sr atom), hcp Mg and black P (measured enthalpies usually start from red P or else from white P, which lies higher).", "Our list of phases has no other structure of this formula, so none was compared."], "caution": "Some of these results are doubtful; see the notes after them.", "structure": {"cell": {"a": 16.018, "b": 4.337, "c": 6.852, "beta": 111.89}, "sites": [["Sr", "2a", 0, 0, 0], ["Sr", "4i", 0.1397, 0, 0.5598], ["Mg", "4i", 0.3249, 0, 0.0229], ["P", "4i", 0.207, 0, 0.1927], ["P", "4i", 0.4893, 0, 0.3266]], "relaxed_in": "r²SCAN", "before_relaxation": {"source": "a calculated one from the Alexandria database", "space_group": "C2/m", "cell": {"a": 16.046, "b": 4.342, "c": 6.884, "beta": 111.77}, "sites": [["Sr", "2a", 0, 0, 0], ["Sr", "4i", 0.1401, 0, 0.5609], ["Mg", "4i", 0.3253, 0, 0.0231], ["P", "4i", 0.2071, 0, 0.1946], ["P", "4i", 0.4902, 0, 0.3271]]}}, "values": {"formation_energy_eV_per_atom": -1.151, "energy_above_hull_meV_per_atom": 47, "cohesive_energy_eV_per_atom": 3.63, "band_gap_eV": 0.08, "gap_is_direct": false, "least_direct_gap_eV": 0.12, "density_g_per_cm3": 3.27, "volume_Å3_per_atom": 24.54, "magnetic_order": "none", "dimensions_of_bonding": 3, "is_polar": false, "nearest_neighbours_Å": {"P–P": 2.27, "Mg–P": 2.56, "Sr–P": 3.08}, "neighbours": {"Sr1": "6 P (2 at 3.08 and 4 at 3.17 Å) [SrP₆ octahedron, angles 86 to 94°]", "Sr2": "7 P at 3.08 to 3.28 Å", "Mg": "4 P (1 at 2.56, 2 at 2.57 and 1 at 2.68 Å) [MgP₄ tetrahedron, angles 104 to 115°]", "P1": "3 Mg (1 at 2.56 and 2 at 2.57 Å) and 4 Sr (2 at 3.08 and 2 at 3.24 Å)", "P2": "1 P at 2.27 Å, 1 Mg at 2.68 Å and 6 Sr (2 at 3.17, 2 at 3.19 and 2 at 3.28 Å)"}, "shortest_distances_of_other_pairs_Å": {"Mg–Mg": 3.16, "Sr–Mg": 3.44, "Sr–Sr": 3.65}, "lowest_mixture_of_other_formulas": [{"formula": "SrMg2P2", "space_group": "P-3m1", "share_of_atoms": 0.556, "formation_energy_eV_per_atom": -1.155, "structure_is_by_analogy": true}, {"formula": "SrP", "space_group": "P-62m", "share_of_atoms": 0.444, "formation_energy_eV_per_atom": -1.251, "structure_is_from": "the Materials Project"}], "energy_above_that_mixture_meV_per_atom": 47}, "notes_on_the_results": {"notes": ["With a gap as narrow as this crystal's, r²SCAN can put the wrong valley lowest, as it does in Ge.", "Through its 6 P, Sr1 shares faces with 2 Sr, edges with 4 Sr and 4 Mg, and corners with 12 Sr (Sr–P–Sr 126 to 146°) and 2 Mg. Through its 7 P, Sr2 shares faces with 4 Sr, edges with 5 Sr and 3 Mg, and corners with 6 Sr and 7 Mg. Through its 4 P, Mg shares edges with 5 Sr and 2 Mg, and corners with 8 Sr and 2 Mg (Mg–P–Mg 115°).", "No moments survive from a start with parallel spins.", "The band gap is indirect, from the zone-boundary point k = (1, 0, −0.5) to a point near k = (0.43, 0, −0.5). At their nearest, the two edges' k-points lie 0.24 Å⁻¹ apart. The least direct gap lies at the zone-boundary point k = (1, 0, −0.5). Here k is in the reciprocal axes of the conventional cell.", "In r²SCAN, a gap as narrow as this crystal's is often half the real one, or less."]}, "run_times": {"relaxation_and_ground_state": ["The learned potential PET-MAD, first guess at the structure, which DFT may not use (9 atoms): 13 s on 4 vCPUs (AMD EPYC).", "r²SCAN single point, 4 runs (9 atoms): from 8 s (60 k-points, light settings) to 13 s (200 k-points) on 4 vCPUs (AMD EPYC), summing to 42 s.", "r²SCAN relaxation (9 atoms, 96 k-points, 5 steps): 9 s on 16 vCPUs (AMD EPYC).", "r²SCAN single point with band energies (9 atoms, 120 k-points, bands at 148 k-points): 10 s on 16 vCPUs (AMD EPYC).", "r²SCAN single point with band energies, 3 runs (9 atoms, 120 k-points): from 10 s (bands at 6 k-points) to 14 s (bands at 26 k-points) on 4 vCPUs (AMD EPYC), summing to 37 s.", "Together these used 11 vCPU-minutes."]}}